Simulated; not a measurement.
{"material": "amorphous SiZrO₄ on InP", "family": "amorphous insulators on silicon, germanium and other cubic channels", "design": {"channel": "InP", "host": "Si", "guest": "Zr", "share": 0.5, "nitrogen": 0}, "what": "one periodic stack of amorphous SiZrO₄ and InP(001), with two interfaces", "formula": "In48Zr25O112P40Si25", "method": "A stack is periodic, with two abrupt interfaces on InP(001), and has no native oxide, interlayer, hydrogen or fixed charge. Both of the channel's faces end in In. The insulator has just enough extra anions to take the electrons of the faces' cut bonds. The insulator was melted and quenched between the faces by the learned potential PET-MAD, with every mass set to 25 u, under restraints that keep the channel whole, its back bonds free of anions, the anions apart and the film unpolarised. Then r²SCAN relaxed it for up to about eight steps at one k-point, with the channel's inner planes held, and lined up the two sides by the potentials at their atoms. The insulator's edges are medians over 6 cells of the glass alone, which PET-MAD quenched and r²SCAN relaxed. They are from PBE0 with 1/ε∞ of exact exchange, in one snapshot of PET-MAD's zero-point and 300 K vibrations. The channel's edges are HSE06's at r²SCAN's lattice, with the valence edge raised as spin–orbit coupling raises r²SCAN's. The code is our DFT code, but for the channel's lattice and spin–orbit shift and the glass's ε∞, which are VASP's.", "check_against_measurements": {"summary": "This method failed its check, against internal photoemission from one group on 12 channels and photoemission from seven groups on silicon. Between channels, a change in the insulator's conduction edge over the channel's valence edge was 0.68 eV off (root mean square), where 0.5 was allowed and predicting no change gives 0.70. A change of insulator was 0.69 eV off for electrons, against 0.64, and 0.87 for holes, against 0.92. Without silica, both were about twice as far off as predicting no change. Against internal photoemission, the conduction edges of insulators other than silica lay 0.5 eV too low on silicon, on average, and 0.5 eV too high on germanium. Barriers for holes were 0.7 eV too high on average, and Al₂O₃'s and HfO₂'s on silicon 0.9 to 2.3 eV too high. Nine of the alloy channels weren't compared, SiGe among them. The channel's gap, which the barrier for electrons subtracts, is unchecked, as are the density, the permittivity and the bonds.", "properties": {}}, "caveats": ["The potential feels no long-range field, and it sets where the ions near the interface end up, and so the interface's dipole. Melting eight pairs again in r²SCAN moved their mean barriers by up to 0.7 eV, and the standard errors leave that out.", "A stack has a gap if r²SCAN gives it over 0.3 eV at its one k-point. The others are averaged in, and the mean is unsound if they are the majority.", "By our own rule, a cell is partly crystallised if its cations' strongest Bragg peak is over half a perfect crystal's. Glassy ones have 0.15 to 0.4 of it, and some lie between.", "The hybrid's gaps of these glasses can miss those of real films by about 2 eV either way. Silica's is 9.9 eV against a measured 8.9 (Afanas'ev and Stesmans, 2000)."], "this_stack": {"electron_barrier_ev": 3.379, "hole_barrier_ev": 2.601, "r2scan_gap_at_one_k_point_ev": 1.711}, "mean_of_all_stacks": {"electron_barrier_ev": 2.894, "hole_barrier_ev": 3.085, "percent_with_a_gap": 100.0}, "partly_crystallised": false, "strongest_bragg_peak_of_the_cations": 0.232, "mean_atom_of_the_channel_faces": {"bonds_to_insulator_anions": 2.25, "bonds_to_insulator_cations": 0.125, "bonds_along_the_face": 0.0, "share_with_under_four_bonds": 0.125}, "largest_force_left_ev_angstrom": 0.05, "quench_ps": 13.8, "structure_from_learned_potential": {"lattice_angstrom": [[11.81, 0.0, 0.0], [0.0, 11.81, 0.0], [0.0, 0.0, 33.84]], "sites_fractional": [["In", 0.0068, 0.0343, 0.44], ["In", 0.2745, 0.237, 0.4445], ["In", 0.9539, 0.4834, 0.4342], ["In", 0.2591, 0.7686, 0.4209], ["In", 0.5389, 0.0061, 0.4364], ["In", 0.7655, 0.2456, 0.4401], ["In", 0.4976, 0.4925, 0.4362], ["In", 0.7789, 0.7386, 0.4428], ["P", 0.1324, 0.3781, 0.4002], ["P", 0.3871, 0.1184, 0.3952], ["P", 0.1162, 0.8939, 0.3915], ["P", 0.3835, 0.623, 0.392], ["P", 0.6363, 0.376, 0.3945], ["P", 0.883, 0.1374, 0.3897], ["P", 0.6435, 0.8682, 0.3936], ["P", 0.8824, 0.6341, 0.3879], ["In", 0.0119, 0.262, 0.3498], ["In", 0.2561, 0.0074, 0.3489], ["In", 0.0064, 0.759, 0.3468], ["In", 0.2461, 0.4964, 0.3504], ["In", 0.5047, 0.2527, 0.3505], ["In", 0.7545, 0.0033, 0.3498], ["In", 0.5104, 0.7588, 0.3491], ["In", 0.7512, 0.5023, 0.3483], ["P", 0.125, 0.125, 0.3054], ["P", 0.375, 0.375, 0.3054], ["P", 0.125, 0.625, 0.3054], ["P", 0.375, 0.875, 0.3054], ["P", 0.625, 0.125, 0.3054], ["P", 0.875, 0.375, 0.3054], ["P", 0.625, 0.625, 0.3054], ["P", 0.875, 0.875, 0.3054], ["In", 0.0, 0.0, 0.2617], ["In", 0.25, 0.25, 0.2617], ["In", 0.0, 0.5, 0.2617], ["In", 0.25, 0.75, 0.2617], ["In", 0.5, 0.0, 0.2617], ["In", 0.75, 0.25, 0.2617], ["In", 0.5, 0.5, 0.2617], ["In", 0.75, 0.75, 0.2617], ["P", 0.125, 0.375, 0.2181], ["P", 0.375, 0.125, 0.2181], ["P", 0.125, 0.875, 0.2181], ["P", 0.375, 0.625, 0.2181], ["P", 0.625, 0.375, 0.2181], ["P", 0.875, 0.125, 0.2181], ["P", 0.625, 0.875, 0.2181], ["P", 0.875, 0.625, 0.2181], ["In", 0.0, 0.25, 0.1745], ["In", 0.25, 0.0, 0.1745], ["In", 0.0, 0.75, 0.1745], ["In", 0.25, 0.5, 0.1745], ["In", 0.5, 0.25, 0.1745], ["In", 0.75, 0.0, 0.1745], ["In", 0.5, 0.75, 0.1745], ["In", 0.75, 0.5, 0.1745], ["P", 0.125, 0.125, 0.1309], ["P", 0.375, 0.375, 0.1309], ["P", 0.125, 0.625, 0.1309], ["P", 0.375, 0.875, 0.1309], ["P", 0.625, 0.125, 0.1309], ["P", 0.875, 0.375, 0.1309], ["P", 0.625, 0.625, 0.1309], ["P", 0.875, 0.875, 0.1309], ["In", 0.002, 0.9999, 0.0868], ["In", 0.2512, 0.2514, 0.086], ["In", 0.0031, 0.4985, 0.0883], ["In", 0.2531, 0.7444, 0.0878], ["In", 0.5029, 0.0022, 0.0867], ["In", 0.7574, 0.2419, 0.0843], ["In", 0.5044, 0.4945, 0.0855], ["In", 0.7515, 0.7465, 0.0873], ["P", 0.1247, 0.3766, 0.0426], ["P", 0.3886, 0.1376, 0.0421], ["P", 0.1295, 0.872, 0.0465], ["P", 0.3696, 0.6126, 0.0407], ["P", 0.6289, 0.3674, 0.041], ["P", 0.8878, 0.1184, 0.0372], ["P", 0.6247, 0.8706, 0.0415], ["P", 0.8902, 0.6332, 0.0467], ["In", 0.0142, 0.256, 0.9919], ["In", 0.2721, 0.9884, 0.0093], ["In", 0.0157, 0.7502, 0.996], ["In", 0.221, 0.5127, 0.9947], ["In", 0.5074, 0.2538, 0.9894], ["In", 0.7803, 0.9632, 0.9987], ["In", 0.4657, 0.7708, 0.0048], ["In", 0.778, 0.488, 0.0093], ["Zr", 0.786, 0.8798, 0.7092], ["Si", 0.0248, 0.1278, 0.8758], ["Zr", 0.8187, 0.305, 0.6098], ["Zr", 0.3024, 0.9414, 0.6073], ["Si", 0.2796, 0.6944, 0.8574], ["O", 0.9592, 0.5936, 0.6039], ["O", 0.0777, 0.9028, 0.7784], ["O", 0.9728, 0.7327, 0.8111], ["O", 0.3492, 0.8585, 0.9737], ["Si", 0.5665, 0.4112, 0.6533], ["O", 0.2991, 0.8631, 0.4667], ["O", 0.4392, 0.3905, 0.962], ["O", 0.3997, 0.3591, 0.4602], ["O", 0.208, 0.919, 0.5466], ["Si", 0.7121, 0.7683, 0.8617], ["O", 0.4213, 0.716, 0.8593], ["O", 0.4478, 0.3991, 0.6289], ["O", 0.6657, 0.1936, 0.7524], ["Si", 0.0138, 0.7853, 0.7692], ["Si", 0.9297, 0.6582, 0.8476], ["O", 0.1094, 0.6246, 0.9683], ["O", 0.5696, 0.3074, 0.6831], ["Si", 0.8224, 0.5329, 0.7136], ["O", 0.6806, 0.4162, 0.6231], ["O", 0.7145, 0.1388, 0.8914], ["Zr", 0.0622, 0.724, 0.63], ["O", 0.0989, 0.6922, 0.7491], ["Zr", 0.3457, 0.8539, 0.5208], ["O", 0.9239, 0.9492, 0.5913], ["Si", 0.2956, 0.6612, 0.5698], ["O", 0.98, 0.2552, 0.8757], ["O", 0.7362, 0.6068, 0.7411], ["Si", 0.2269, 0.1648, 0.9287], ["O", 0.5562, 0.1518, 0.5379], ["O", 0.2393, 0.7231, 0.9036], ["O", 0.904, 0.8078, 0.7404], ["O", 0.845, 0.1101, 0.7793], ["O", 0.6508, 0.1212, 0.462], ["O", 0.3413, 0.2126, 0.833], ["O", 0.8112, 0.4479, 0.7977], ["Zr", 0.6744, 0.5372, 0.7935], ["Zr", 0.7435, 0.4696, 0.5088], ["Zr", 0.6924, 0.7753, 0.5312], ["Zr", 0.2278, 0.8858, 0.9218], ["O", 0.3535, 0.1992, 0.9126], ["O", 0.7341, 0.9776, 0.9422], ["Zr", 0.0707, 0.0014, 0.5686], ["O", 0.061, 0.4059, 0.5271], ["Zr", 0.5018, 0.3138, 0.5077], ["O", 0.8922, 0.3561, 0.4706], ["O", 0.318, 0.932, 0.8733], ["Zr", 0.5768, 0.837, 0.6248], ["O", 0.9474, 0.2037, 0.7235], ["O", 0.1607, 0.4785, 0.7245], ["O", 0.0512, 0.1676, 0.5564], ["Si", 0.7127, 0.0765, 0.7748], ["O", 0.7807, 0.5846, 0.6685], ["Zr", 0.1359, 0.2334, 0.6287], ["O", 0.8148, 0.554, 0.9556], ["Si", 0.4485, 0.077, 0.5234], ["O", 0.6226, 0.8234, 0.831], ["O", 0.4418, 0.9235, 0.6407], ["Zr", 0.7823, 0.5843, 0.5982], ["O", 0.9781, 0.5298, 0.8486], ["O", 0.4798, 0.97, 0.4945], ["O", 0.4203, 0.3621, 0.5542], ["O", 0.585, 0.1339, 0.958], ["Si", 0.6433, 0.062, 0.9229], ["O", 0.8048, 0.4058, 0.8978], ["O", 0.9544, 0.5608, 0.7149], ["O", 0.5842, 0.4173, 0.7704], ["O", 0.2212, 0.5709, 0.8569], ["O", 0.5396, 0.2301, 0.8623], ["O", 0.1639, 0.2647, 0.7514], ["O", 0.8742, 0.1498, 0.4907], ["Zr", 0.5059, 0.3007, 0.738], ["Si", 0.3502, 0.121, 0.7965], ["O", 0.2376, 0.7778, 0.823], ["Zr", 0.1129, 0.5798, 0.9053], ["O", 0.6275, 0.6626, 0.6237], ["O", 0.5724, 0.4759, 0.4917], ["O", 0.3945, 0.388, 0.8814], ["Si", 0.3918, 0.4545, 0.9234], ["O", 0.6993, 0.6042, 0.546], ["Si", 0.2206, 0.3529, 0.7207], ["O", 0.5717, 0.8387, 0.5669], ["O", 0.9536, 0.0531, 0.9074], ["O", 0.0359, 0.0782, 0.8309], ["O", 0.8335, 0.4431, 0.5646], ["O", 0.3093, 0.6849, 0.5229], ["O", 0.8766, 0.3543, 0.9745], ["Zr", 0.7266, 0.1246, 0.5208], ["O", 0.3459, 0.7792, 0.5877], ["O", 0.9989, 0.3447, 0.6124], ["O", 0.2096, 0.0881, 0.607], ["O", 0.1243, 0.6457, 0.6745], ["O", 0.8083, 0.85, 0.8783], ["O", 0.1125, 0.1728, 0.4667], ["O", 0.7493, 0.2713, 0.8292], ["O", 0.1601, 0.249, 0.9581], ["Si", 0.3646, 0.4237, 0.5922], ["O", 0.0019, 0.9594, 0.5124], ["O", 0.8118, 0.5617, 0.4671], ["O", 0.6424, 0.7659, 0.6876], ["O", 0.6244, 0.713, 0.8949], ["Si", 0.6645, 0.1821, 0.8499], ["O", 0.4692, 0.5669, 0.9149], ["O", 0.4167, 0.0049, 0.8091], ["O", 0.6957, 0.962, 0.7488], ["O", 0.8023, 0.3997, 0.7174], ["O", 0.1425, 0.8696, 0.6182], ["Zr", 0.0481, 0.1603, 0.7753], ["O", 0.9151, 0.7995, 0.6499], ["Zr", 0.174, 0.9377, 0.8276], ["O", 0.4194, 0.1716, 0.7601], ["O", 0.788, 0.6604, 0.8423], ["O", 0.8611, 0.7663, 0.5052], ["Si", 0.8841, 0.9006, 0.4995], ["O", 0.0085, 0.4579, 0.9236], ["O", 0.8232, 0.2147, 0.6576], ["Si", 0.5244, 0.6317, 0.8773], ["Zr", 0.9398, 0.8865, 0.9142], ["Si", 0.4079, 0.2546, 0.8718], ["Si", 0.9145, 0.14, 0.6825], ["O", 0.2432, 0.0454, 0.9524], ["Si", 0.8436, 0.8639, 0.6151], ["Zr", 0.0697, 0.4703, 0.5796], ["O", 0.1967, 0.3019, 0.6758], ["O", 0.8769, 0.9126, 0.4514], ["O", 0.787, 0.1934, 0.5704], ["O", 0.9676, 0.2933, 0.796], ["Zr", 0.8941, 0.3744, 0.849], ["O", 0.3781, 0.1731, 0.499], ["O", 0.8672, 0.014, 0.6913], ["O", 0.6859, 0.3021, 0.5041], ["O", 0.5498, 0.9911, 0.8964], ["O", 0.6357, 0.7513, 0.4784], ["O", 0.3552, 0.3705, 0.7259], ["Zr", 0.0097, 0.2486, 0.5064], ["O", 0.572, 0.5605, 0.8407], ["O", 0.1584, 0.1326, 0.8891], ["O", 0.8024, 0.7612, 0.5855], ["O", 0.7678, 0.9515, 0.5218], ["O", 0.3948, 0.0067, 0.5596], ["O", 0.262, 0.4922, 0.935], ["O", 0.7278, 0.915, 0.635], ["O", 0.1647, 0.632, 0.5841], ["O", 0.0848, 0.8584, 0.9513], ["O", 0.3723, 0.5585, 0.5852], ["Zr", 0.8149, 0.2897, 0.764], ["Si", 0.6492, 0.6368, 0.6714], ["Zr", 0.4834, 0.9137, 0.8511], ["O", 0.0959, 0.9031, 0.8787], ["O", 0.2283, 0.3876, 0.5965], ["Si", 0.8761, 0.4448, 0.9359], ["O", 0.5659, 0.5306, 0.6798], ["O", 0.2196, 0.0785, 0.7902], ["O", 0.8813, 0.8407, 0.9722], ["Si", 0.0878, 0.5909, 0.7174], ["O", 0.9829, 0.7037, 0.8902], ["O", 0.0254, 0.133, 0.6539], ["O", 0.6481, 0.0754, 0.8183]]}, "structure_after_r2scan": {"lattice_angstrom": [[11.81, 0.0, 0.0], [0.0, 11.81, 0.0], [0.0, 0.0, 33.84]], "sites_fractional": [["In", 0.0021, 0.0184, 0.4431], ["In", 0.2616, 0.233, 0.4457], ["In", 0.9444, 0.4808, 0.4375], ["In", 0.2504, 0.7617, 0.4216], ["In", 0.5259, 0.0087, 0.4381], ["In", 0.7559, 0.2354, 0.4389], ["In", 0.4881, 0.4839, 0.4351], ["In", 0.7706, 0.734, 0.4436], ["P", 0.1241, 0.3766, 0.4025], ["P", 0.3771, 0.1172, 0.3956], ["P", 0.1085, 0.8875, 0.3913], ["P", 0.3788, 0.6209, 0.3921], ["P", 0.6307, 0.3712, 0.394], ["P", 0.881, 0.126, 0.3918], ["P", 0.6361, 0.8692, 0.3959], ["P", 0.8753, 0.6279, 0.3889], ["In", 0.0064, 0.2569, 0.3513], ["In", 0.2515, 0.0022, 0.3492], ["In", 0.9993, 0.7518, 0.3469], ["In", 0.2411, 0.4924, 0.3511], ["In", 0.4991, 0.248, 0.3506], ["In", 0.75, 0.9983, 0.3503], ["In", 0.5083, 0.7579, 0.3497], ["In", 0.7469, 0.4979, 0.3483], ["P", 0.125, 0.125, 0.3054], ["P", 0.375, 0.375, 0.3054], ["P", 0.125, 0.625, 0.3054], ["P", 0.375, 0.875, 0.3054], ["P", 0.625, 0.125, 0.3054], ["P", 0.875, 0.375, 0.3054], ["P", 0.625, 0.625, 0.3054], ["P", 0.875, 0.875, 0.3054], ["In", 0.0, 0.0, 0.2617], ["In", 0.25, 0.25, 0.2617], ["In", 0.0, 0.5, 0.2617], ["In", 0.25, 0.75, 0.2617], ["In", 0.5, 0.0, 0.2617], ["In", 0.75, 0.25, 0.2617], ["In", 0.5, 0.5, 0.2617], ["In", 0.75, 0.75, 0.2617], ["P", 0.125, 0.375, 0.2181], ["P", 0.375, 0.125, 0.2181], ["P", 0.125, 0.875, 0.2181], ["P", 0.375, 0.625, 0.2181], ["P", 0.625, 0.375, 0.2181], ["P", 0.875, 0.125, 0.2181], ["P", 0.625, 0.875, 0.2181], ["P", 0.875, 0.625, 0.2181], ["In", 0.0, 0.25, 0.1745], ["In", 0.25, 0.0, 0.1745], ["In", 0.0, 0.75, 0.1745], ["In", 0.25, 0.5, 0.1745], ["In", 0.5, 0.25, 0.1745], ["In", 0.75, 0.0, 0.1745], ["In", 0.5, 0.75, 0.1745], ["In", 0.75, 0.5, 0.1745], ["P", 0.125, 0.125, 0.1309], ["P", 0.375, 0.375, 0.1309], ["P", 0.125, 0.625, 0.1309], ["P", 0.375, 0.875, 0.1309], ["P", 0.625, 0.125, 0.1309], ["P", 0.875, 0.375, 0.1309], ["P", 0.625, 0.625, 0.1309], ["P", 0.875, 0.875, 0.1309], ["In", 0.9997, 0.0013, 0.0864], ["In", 0.2504, 0.2504, 0.0861], ["In", 0.0021, 0.4991, 0.0881], ["In", 0.2525, 0.7455, 0.0874], ["In", 0.5018, 0.0021, 0.0867], ["In", 0.7552, 0.2432, 0.084], ["In", 0.5017, 0.4965, 0.0854], ["In", 0.7491, 0.7483, 0.0875], ["P", 0.1218, 0.3745, 0.0428], ["P", 0.3852, 0.1352, 0.0419], ["P", 0.1254, 0.8705, 0.0463], ["P", 0.3683, 0.6146, 0.0397], ["P", 0.6237, 0.3678, 0.0407], ["P", 0.8825, 0.1183, 0.0364], ["P", 0.622, 0.8704, 0.0419], ["P", 0.8865, 0.6333, 0.0467], ["In", 0.006, 0.2584, 0.9924], ["In", 0.2683, 0.9858, 0.0089], ["In", 0.0101, 0.749, 0.9962], ["In", 0.2197, 0.5099, 0.9954], ["In", 0.4997, 0.2553, 0.99], ["In", 0.7735, 0.9633, 0.9972], ["In", 0.4651, 0.7729, 0.0025], ["In", 0.7716, 0.4909, 0.0093], ["Zr", 0.7686, 0.8737, 0.7088], ["Si", 0.0083, 0.1183, 0.8757], ["Zr", 0.7986, 0.2989, 0.6126], ["Zr", 0.2821, 0.9329, 0.6074], ["Si", 0.2665, 0.6882, 0.8569], ["O", 0.9327, 0.5923, 0.606], ["O", 0.0609, 0.8934, 0.7775], ["O", 0.9575, 0.7239, 0.811], ["O", 0.343, 0.8573, 0.9724], ["Si", 0.5397, 0.4064, 0.6516], ["O", 0.2792, 0.8722, 0.4644], ["O", 0.4233, 0.3881, 0.9626], ["O", 0.3909, 0.3525, 0.46], ["O", 0.1807, 0.9215, 0.5452], ["Si", 0.6985, 0.7609, 0.8623], ["O", 0.4083, 0.71, 0.858], ["O", 0.4217, 0.4072, 0.6266], ["O", 0.6474, 0.1885, 0.7514], ["Si", 0.9949, 0.7768, 0.7688], ["Si", 0.9146, 0.6469, 0.847], ["O", 0.1023, 0.6185, 0.9694], ["O", 0.5408, 0.2975, 0.6795], ["Si", 0.8021, 0.5258, 0.7127], ["O", 0.6566, 0.4112, 0.6227], ["O", 0.6989, 0.1211, 0.8907], ["Zr", 0.0405, 0.7194, 0.6297], ["O", 0.0776, 0.6833, 0.7478], ["Zr", 0.3164, 0.8546, 0.5192], ["O", 0.9008, 0.9389, 0.5909], ["Si", 0.2622, 0.6564, 0.5647], ["O", 0.9626, 0.2454, 0.8761], ["O", 0.7184, 0.5986, 0.7412], ["Si", 0.2119, 0.1595, 0.9284], ["O", 0.5373, 0.1423, 0.541], ["O", 0.231, 0.7195, 0.9032], ["O", 0.8831, 0.7999, 0.7413], ["O", 0.8255, 0.1034, 0.7779], ["O", 0.6232, 0.1383, 0.4648], ["O", 0.3284, 0.2032, 0.8324], ["O", 0.7909, 0.4365, 0.7971], ["Zr", 0.6556, 0.5281, 0.7932], ["Zr", 0.7318, 0.4659, 0.51], ["Zr", 0.6762, 0.7714, 0.5323], ["Zr", 0.2203, 0.8835, 0.9207], ["O", 0.3378, 0.1912, 0.9116], ["O", 0.6923, 0.9626, 0.9458], ["Zr", 0.0499, 0.0003, 0.571], ["O", 0.0334, 0.4014, 0.5259], ["Zr", 0.4906, 0.3052, 0.508], ["O", 0.868, 0.352, 0.4705], ["O", 0.3035, 0.9264, 0.8704], ["Zr", 0.5615, 0.8297, 0.6258], ["O", 0.9349, 0.1975, 0.7233], ["O", 0.1391, 0.4712, 0.7233], ["O", 0.0331, 0.1681, 0.5587], ["Si", 0.6931, 0.0704, 0.7735], ["O", 0.7552, 0.5773, 0.6682], ["Zr", 0.1184, 0.2301, 0.6273], ["O", 0.8047, 0.5538, 0.9546], ["Si", 0.4321, 0.069, 0.5242], ["O", 0.611, 0.8166, 0.8309], ["O", 0.4199, 0.9068, 0.6401], ["Zr", 0.7574, 0.5778, 0.6002], ["O", 0.957, 0.5177, 0.8462], ["O", 0.4645, 0.9626, 0.4952], ["O", 0.3995, 0.352, 0.5529], ["O", 0.561, 0.1393, 0.9536], ["Si", 0.6185, 0.0539, 0.9225], ["O", 0.7912, 0.3979, 0.8989], ["O", 0.9341, 0.5548, 0.7115], ["O", 0.5648, 0.4111, 0.7689], ["O", 0.2074, 0.5649, 0.8577], ["O", 0.5259, 0.2223, 0.8625], ["O", 0.1485, 0.2599, 0.7515], ["O", 0.8511, 0.1495, 0.4922], ["Zr", 0.4868, 0.2951, 0.7361], ["Si", 0.335, 0.1134, 0.7953], ["O", 0.2232, 0.7688, 0.822], ["Zr", 0.105, 0.5748, 0.9073], ["O", 0.597, 0.6522, 0.6248], ["O", 0.5657, 0.4666, 0.4899], ["O", 0.3805, 0.3797, 0.8812], ["Si", 0.3784, 0.448, 0.9228], ["O", 0.6827, 0.5982, 0.5469], ["Si", 0.2023, 0.3474, 0.72], ["O", 0.5563, 0.8354, 0.5683], ["O", 0.9376, 0.0403, 0.9065], ["O", 0.0214, 0.0706, 0.8305], ["O", 0.8223, 0.4392, 0.5673], ["O", 0.2696, 0.6867, 0.5179], ["O", 0.867, 0.3562, 0.9757], ["Zr", 0.7082, 0.1267, 0.5249], ["O", 0.3153, 0.7727, 0.5831], ["O", 0.9774, 0.341, 0.6145], ["O", 0.1911, 0.0815, 0.6073], ["O", 0.1069, 0.6395, 0.6731], ["O", 0.7933, 0.8415, 0.8802], ["O", 0.0973, 0.1683, 0.4682], ["O", 0.7329, 0.2607, 0.8296], ["O", 0.1483, 0.2467, 0.9573], ["Si", 0.3385, 0.4196, 0.5887], ["O", 0.9808, 0.9684, 0.5126], ["O", 0.813, 0.5653, 0.472], ["O", 0.6214, 0.7574, 0.6882], ["O", 0.6094, 0.7056, 0.8948], ["Si", 0.6488, 0.1704, 0.85], ["O", 0.4538, 0.5612, 0.9142], ["O", 0.4028, 0.9967, 0.806], ["O", 0.675, 0.9565, 0.7474], ["O", 0.7837, 0.3924, 0.7164], ["O", 0.1201, 0.8659, 0.6172], ["Zr", 0.0338, 0.1551, 0.7751], ["O", 0.8969, 0.7962, 0.6518], ["Zr", 0.1592, 0.9284, 0.826], ["O", 0.4006, 0.1669, 0.7586], ["O", 0.7729, 0.6527, 0.8427], ["O", 0.8485, 0.7693, 0.5137], ["Si", 0.8648, 0.9006, 0.5022], ["O", 0.9965, 0.4543, 0.923], ["O", 0.8033, 0.2079, 0.66], ["Si", 0.5096, 0.6254, 0.8768], ["Zr", 0.9341, 0.8726, 0.9123], ["Si", 0.3938, 0.2461, 0.8714], ["Si", 0.8996, 0.1331, 0.6826], ["O", 0.228, 0.0411, 0.9528], ["Si", 0.8222, 0.8595, 0.6177], ["Zr", 0.034, 0.466, 0.5788], ["O", 0.1788, 0.2942, 0.6753], ["O", 0.8641, 0.8995, 0.4536], ["O", 0.7744, 0.1798, 0.5753], ["O", 0.949, 0.2843, 0.7959], ["Zr", 0.8752, 0.3639, 0.8491], ["O", 0.3652, 0.1657, 0.4989], ["O", 0.8561, 0.0067, 0.6927], ["O", 0.6709, 0.3014, 0.5156], ["O", 0.5261, 0.9851, 0.8948], ["O", 0.6268, 0.7429, 0.4789], ["O", 0.3369, 0.3674, 0.725], ["Zr", 0.9904, 0.2413, 0.507], ["O", 0.5562, 0.5517, 0.8408], ["O", 0.1412, 0.1235, 0.8898], ["O", 0.7703, 0.7562, 0.5908], ["O", 0.7443, 0.9519, 0.5208], ["O", 0.3725, 0.9979, 0.5592], ["O", 0.2493, 0.4863, 0.9347], ["O", 0.7103, 0.9137, 0.6394], ["O", 0.1339, 0.6265, 0.5814], ["O", 0.0791, 0.8467, 0.9495], ["O", 0.341, 0.5519, 0.5767], ["Zr", 0.7979, 0.2821, 0.7633], ["Si", 0.623, 0.6282, 0.6723], ["Zr", 0.4694, 0.9066, 0.8485], ["O", 0.0852, 0.8943, 0.8774], ["O", 0.2031, 0.382, 0.5946], ["Si", 0.8644, 0.4424, 0.9358], ["O", 0.5426, 0.5201, 0.6812], ["O", 0.2043, 0.0708, 0.7894], ["O", 0.8762, 0.843, 0.9711], ["Si", 0.0676, 0.5838, 0.7156], ["O", 0.971, 0.6928, 0.889], ["O", 0.0056, 0.1276, 0.6517], ["O", 0.6296, 0.067, 0.8173]]}, "definitions": "The barrier for holes is the channel's valence edge less the insulator's, and that for electrons is the insulator's conduction edge less the channel's. By our own rule, the glass's valence edge passes over one filled level for every 20 anions, which in oxides usually puts it 0.2 to 0.7 eV under the highest, and with nitrogen can put it further. Its conduction edge passes over up to as many empty levels that are spread over fewer than ten atoms.", "run_times": ["r²SCAN and HSE06 on the channel's crystal in our DFT code (8 atoms): 28 s on 16 vCPUs (AMD EPYC).", "melt, quench and vibrations of the glass with PET-MAD, 6 runs (108 atoms): 3,154 to 3,234 s each on 4 vCPUs (AMD EPYC).", "r²SCAN relaxation of the glass in our DFT code, 6 runs (108 atoms): 109 to 678 s each on 16 vCPUs (AMD EPYC, Intel Xeon).", "levels of the glass in our DFT code, once with HSE06 and twice with dielectric-dependent PBE0, 6 runs (108 atoms): 219 to 726 s each on 16 vCPUs (AMD EPYC, Intel Xeon).", "melt and quench of the insulator on the channel with PET-MAD, 10 runs (250 atoms): 702 to 1,395 s each on 16 vCPUs (AMD EPYC, Intel Xeon).", "r²SCAN relaxation of the stack in our DFT code, 10 runs (250 atoms): 202 to 518 s each on 16 vCPUs (AMD EPYC, Intel Xeon)."]}